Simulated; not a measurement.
{"formula": "SrBi2Te4", "space_group": "Cmcm", "property": "electric field gradients and quadrupole couplings", "method": {"name": "r²SCAN+rVV10", "program": "dft", "known_error": "In our tests on 74 crystals, 83 quadrupole couplings of various elements lay typically 10% from the measured ones, and within 25% four times in five, though small ones can be far off."}, "notes": ["The gradients are for atoms at rest. Vzz is the tensor's principal value of largest size. A coupling is the size of eQVzz/h, for the isotope's tabulated quadrupole moment Q (Stone, IAEA, INDC(NDS)-0833, 2021, and for Bi arXiv:2503.19488). A site's number counts its element's sites in the structure's order. The gradients are calculated with harder PAW data than usual, which can change the gradients at elements other than Bi by about a tenth.", "Spin–orbit coupling is left out, which can move the gradients at and beside Bi and Te. In our tests it moved some heavy elements' by next to nothing, and Bi's in Bi₂Se₃ by over half.", "The remaining notes are on the crystal's structure and ground state.", "Without spin–orbit coupling, the gap in r²SCAN+rVV10 of a compound of Pb, Bi or Po can be far wider than the real one, as it is in PbTe and Bi₂Te₃.", "With spin–orbit coupling a gap in r²SCAN+rVV10 is usually too narrow, so it needn't be nearer the real one than the gap without."], "caution": "Some of these results are doubtful; see the notes after them.", "structure": {"cell": {"a": 4.457, "b": 14.616, "c": 15.355}, "sites": [["Sr", "4c", 0, 0.1139, 0.25], ["Bi", "8f", 0, 0.3652, 0.0709], ["Te", "4a", 0, 0, 0], ["Te", "4c", 0, 0.4533, 0.25], ["Te", "8f", 0, 0.2745, 0.6167]], "relaxed_in": "r²SCAN+rVV10", "starting_structure": "a calculated one from the Alexandria database"}, "values": {"sites": {"Sr": {"Vzz_1e21_V_per_m2": 4.69, "asymmetry": 0.36, "isotope": "87Sr", "quadrupole_coupling_size_MHz": 34.6, "highest_NQR_line_MHz": 5.7}, "Bi": {"Vzz_1e21_V_per_m2": -11.7, "asymmetry": 0.15, "Vzz_axis": "towards a neighbouring Te", "isotope": "209Bi", "quadrupole_coupling_size_MHz": 119, "highest_NQR_line_MHz": 19.8}, "Te1": {"Vzz_1e21_V_per_m2": -40.7, "asymmetry": 0.01}, "Te2": {"Vzz_1e21_V_per_m2": 34.9, "asymmetry": 0.88}, "Te3": {"Vzz_1e21_V_per_m2": -14.2, "asymmetry": 0.23}}}, "ground_state": {"method": "r²SCAN+rVV10", "program": "dft", "energy_above_hull_meV_per_atom": 74, "magnetic_order": "none"}, "notes_on_the_results": {"notes": ["By Löwdin's projections, Bi's p orbital along the axis of Vzz holds 0.86 electrons, and the two across it 0.83 each on average. These counts move charge from anions to cations, so they compare only between sites with like neighbours, and to about 0.03 electron. In our tests an imbalance of under 0.2 electron followed the gradient poorly.", "Where the asymmetry is near 1, Vzz's sign and axis say little.", "The remaining notes are on the crystal's structure and ground state.", "Spin–orbit coupling takes the ground state's density of states at the Fermi level from 0.00 to 0.03 per eV per atom."]}, "run_times": {"this_property": ["r²SCAN+rVV10 single point with electric field gradients (14 atoms, 80 k-points, 800 eV cutoff): 70 s on 4 vCPUs (AMD EPYC).", "r²SCAN+rVV10 single point (14 atoms, 80 k-points): 33 s on 4 vCPUs (AMD EPYC).", "Together these used 6.9 vCPU-minutes."]}}